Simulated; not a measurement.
{"material": "amorphous SiO₂/largely crystalline HfO₂ with an oxide layer of 75% Gd and 25% Li", "family": "dipole layers between amorphous silica and largely crystalline hafnia", "design": {"dopant": "Gd", "codopant": "Li", "share": 25}, "added_cations_1e14_per_cm2": {"Gd": 5.44, "Li": 1.81}, "method": "Learned potentials made this structure. NEP89 quenched the two films, and PET-MAD relaxed them, and then, with every mass set to 25 u, melted the middle of the stack at 5000 K, held it at 3200 K for 4.5 ps, cooled it to 1400 K in 9 ps and then to 100 K, and relaxed it. r²SCAN in VASP at 420 eV (PAW, Γ point, dipole correction) then relaxed it for up to 12 steps, towards 0.12 eV/Å. Atoms tagged 0 stayed where the potentials put them, and those tagged 2 moved as one body. A threshold shift is the vacuum step of a blank, which is the same stack with a layer of HfO₂, less this stack's. The learned potential is poor for open 4f shells, so it melted Y in place of Gd, and only the DFT relaxation tells the two apart. There Gd is trivalent, with its 4f electrons held in the core, so their levels are left out of the gap. Our DFT code has no PAW file of Eu, Gd or Yb with 4f in the core, so VASP calculated these cells. The undoped ones are our DFT code's.", "check_against_measurements": "This method missed its check: for six elements, differences between mean shifts were 0.32 V off, where 0.25 was allowed and predicting no change gives 0.44. That supports a large change's direction, and not its size. The other quantities are unchecked. Measured with Gd alone, in other stacks: about −0.35 V from a cap of unknown dose, though +0.11 V without the gate's silicon overlayer (Caraveo-Frescas et al., Applied Physics Letters, 2012). No measured shift was compared for Li.", "limits": "There is no silicon channel, gate metal or fixed charge, and the layer was put at the interface by hand. The potentials have no explicit long-range electrostatics. PET-MAD's energies favour large dipoles more than r²SCAN's do, so it probably exaggerates differences between layers. The slab's free faces can set its gap. The melt's height is fixed by an assumed volume for each oxide, which the added thickness mostly repeats.", "note": "This is one small glass. Its step scatters from glass to glass by 0.6 to 1.2 V, depending on the layer, so only the mean of many is a prediction. A state's shares are of its weight inside VASP's PAW spheres, and another division would give other shares.", "zero_of_the_shifts": "The blank only adds HfO₂ to HfO₂, which should shift nothing, yet its vacuum step lies 0.26 ± 0.05 V from that of the stack with no layer, for an unknown cause. So the zero of these shifts is unsure by about that much, and those from the blank were mostly more negative than the measured ones.", "threshold_shift_of_all_cells_V": {"mean": -0.629, "standard_error": 0.085, "cells": 126, "mean_from_the_stack_with_no_layer": -0.366}, "r2SCAN": {"vacuum_step_hafnia_less_silica_eV": -1.933, "slab_gap_eV": 4.061, "highest_filled_state_shares": {"O": 0.96, "Si": 0.0, "Hf": 0.0, "Gd": 0.04, "Li": 0.0}, "lowest_empty_state_shares": {"O": 0.14, "Si": 0.0, "Hf": 0.86, "Gd": 0.0, "Li": 0.0}, "threshold_shift_V": 0.433, "largest_force_left_eV_per_angstrom": 0.439, "dopants": {"Gd": {"effective_coordination_number": 4.61, "oxygen_bond_angstrom": 2.252, "share_of_its_oxygens_on_Si": 0.7, "share_of_its_oxygens_on_Hf": 0.48}, "Li": {"effective_coordination_number": 3.31, "oxygen_bond_angstrom": 2.03, "share_of_its_oxygens_on_Si": 0.86, "share_of_its_oxygens_on_Hf": 0.57}}, "Si_O_Si_bridges": 38, "oxygens_on_one_Si": 20, "O_O_bonds": 0}, "structure_from_the_learned_potentials": {"cell_angstrom": [10.5, 10.5, 29.0], "elements": "O Si O O O O Si O O O Si O O O Si O O Si O Si O Si O O O Si O Si Si O Si Si O O O O Si O O O O O Si O O O O O Si Si Si Si O O O O O O O O Si O O Si Si Si O O Si O Si O O Hf O Hf Hf Hf Hf O Hf O Hf Hf O O Hf O Hf O Hf O Hf O O Hf O O O Hf O Hf O O O O O O O O O O Hf O O O O O O O O O O O Hf Hf Hf O Hf O O Hf O O O O Hf O Hf O Hf O O O O Gd O O Gd Gd Gd O O Gd O Gd O O O Li O Li", "tags": "010100001001101001000101011101000010001111011110110101011011111010010011112211221221121212112222111112212221122121222111122212211112121112222121111111111111111111", "positions_angstrom": [[2.121, 7.28, 5.264], [6.763, 9.346, 9.77], [10.264, 1.556, 7.999], [7.494, 2.033, 19.877], [2.691, 8.242, 7.754], [8.355, 8.876, 6.819], [4.831, 10.38, 6.148], [0.05, 10.174, 6.038], [7.027, 7.555, 18.73], [6.27, 8.581, 8.387], [0.687, 0.964, 6.776], [5.526, 8.987, 10.825], [1.073, 2.457, 10.118], [10.127, 7.461, 5.635], [0.72, 6.637, 11.069], [0.096, 8.623, 8.051], [5.405, 4.219, 6.414], [5.97, 4.7, 9.932], [1.073, 3.748, 7.604], [0.381, 2.865, 8.758], [3.674, 9.359, 5.57], [9.02, 4.692, 10.324], [3.021, 3.514, 5.741], [8.17, 8.894, 10.505], [0.8, 4.905, 5.28], [7.354, 1.281, 18.41], [1.731, 5.737, 11.89], [5.164, 10.174, 14.872], [0.868, 6.426, 5.848], [9.27, 4.032, 11.86], [1.425, 3.586, 6.029], [3.498, 0.993, 8.371], [4.831, 1.484, 5.674], [4.603, 10.494, 7.74], [5.443, 1.385, 11.411], [6.742, 6.724, 6.657], [9.913, 8.779, 6.589], [4.023, 2.496, 7.973], [3.311, 0.847, 9.916], [5.763, 10.084, 13.337], [6.782, 0.426, 9.427], [10.073, 5.886, 10.203], [6.857, 8.356, 6.901], [5.002, 5.13, 11.146], [2.214, 3.836, 14.345], [9.453, 3.605, 9.232], [7.513, 5.25, 10.189], [1.055, 6.288, 7.467], [8.708, 4.076, 13.387], [1.059, 2.758, 14.579], [1.317, 7.613, 8.357], [9.107, 8.798, 11.903], [0.813, 2.128, 5.626], [10.376, 7.715, 11.93], [2.126, 0.716, 7.518], [3.584, 9.746, 14.803], [7.721, 4.384, 16.427], [6.137, 9.443, 5.905], [6.228, 3.106, 9.682], [1.596, 7.423, 9.922], [4.812, 9.344, 12.256], [3.207, 2.594, 11.998], [7.394, 3.269, 13.77], [5.452, 5.758, 7.027], [6.707, 1.721, 10.436], [3.242, 7.932, 6.236], [4.287, 6.706, 6.421], [4.281, 7.89, 12.737], [4.372, 2.923, 6.43], [5.309, 5.519, 8.634], [3.833, 1.309, 11.371], [8.148, 8.394, 13.117], [5.704, 8.691, 15.46], [9.493, 5.122, 15.855], [2.491, 3.38, 21.715], [4.241, 4.794, 22.201], [5.831, 3.463, 19.512], [9.476, 2.993, 19.541], [4.241, 10.041, 22.214], [5.995, 5.906, 21.92], [7.716, 5.818, 18.172], [9.49, 3.376, 21.719], [0.741, 4.791, 22.201], [3.912, 6.053, 18.364], [6.39, 10.496, 18.227], [2.491, 0.654, 21.918], [0.634, 5.678, 18.559], [4.24, 8.667, 23.686], [2.492, 3.161, 19.618], [7.737, 3.418, 23.673], [3.976, 7.547, 14.837], [7.718, 4.563, 19.889], [9.492, 2.125, 23.302], [2.49, 8.628, 21.731], [4.238, 3.422, 23.671], [0.742, 10.04, 22.214], [0.686, 9.806, 15.541], [4.367, 7.666, 19.392], [9.655, 4.311, 17.95], [1.37, 8.198, 16.538], [8.399, 6.746, 16.403], [7.743, 4.792, 22.204], [0.741, 6.226, 23.731], [5.698, 5.084, 18.091], [4.242, 0.983, 23.731], [5.988, 3.382, 21.717], [5.989, 8.629, 21.731], [0.645, 4.422, 20.145], [1.968, 7.732, 14.603], [0.742, 0.982, 23.732], [0.744, 3.42, 23.671], [6.43, 2.464, 17.703], [2.491, 7.373, 23.31], [4.248, 10.045, 20.116], [7.747, 6.226, 23.734], [9.491, 0.649, 21.923], [5.993, 0.654, 21.92], [5.175, 5.915, 14.576], [10.198, 8.935, 17.73], [8.665, 5.591, 13.984], [0.809, 2.06, 19.216], [9.492, 5.904, 21.916], [9.489, 8.625, 21.729], [4.241, 6.227, 23.73], [6.0, 9.002, 19.581], [7.74, 10.039, 22.216], [5.992, 2.13, 23.301], [1.879, 7.181, 18.905], [2.622, 8.965, 19.564], [7.872, 9.708, 20.134], [4.172, 2.266, 19.107], [2.492, 2.13, 23.3], [0.716, 9.647, 20.101], [2.49, 5.906, 21.915], [2.425, 4.592, 18.189], [3.38, 7.104, 16.733], [9.485, 8.641, 19.527], [7.742, 0.98, 23.736], [9.493, 7.372, 23.31], [0.741, 8.667, 23.686], [5.993, 7.375, 23.312], [0.93, 1.557, 13.478], [7.736, 8.666, 23.687], [9.475, 6.668, 19.205], [10.01, 3.591, 14.364], [10.163, 1.716, 11.577], [10.059, 10.117, 12.126], [3.48, 10.347, 12.136], [1.502, 9.797, 13.613], [0.493, 0.614, 17.359], [6.182, 3.272, 15.539], [8.941, 1.364, 18.042], [0.939, 2.263, 16.095], [3.336, 4.588, 12.636], [8.086, 1.776, 11.198], [7.205, 7.221, 14.586], [5.451, 1.09, 15.573], [2.322, 9.682, 17.738], [0.534, 6.234, 16.592], [4.865, 1.074, 17.571], [4.173, 4.662, 20.111], [4.582, 7.006, 10.914]]}, "structure_after_r2SCAN": {"cell_angstrom": [10.5, 10.5, 29.0], "elements": "O Si O O O O Si O O O Si O O O Si O O Si O Si O Si O O O Si O Si Si O Si Si O O O O Si O O O O O Si O O O O O Si Si Si Si O O O O O O O O Si O O Si Si Si O O Si O Si O O Hf O Hf Hf Hf Hf O Hf O Hf Hf O O Hf O Hf O Hf O Hf O O Hf O O O Hf O Hf O O O O O O O O O O Hf O O O O O O O O O O O Hf Hf Hf O Hf O O Hf O O O O Hf O Hf O Hf O O O O Gd O O Gd Gd Gd O O Gd O Gd O O O Li O Li", "tags": "010100001001101001000101011101000010001111011110110101011011111010010011112211221221121212112222111112212221122121222111122212211112121112222121111111111111111111", "positions_angstrom": [[2.121, 7.28, 5.264], [6.703, 9.341, 9.774], [10.264, 1.556, 7.999], [7.086, 2.154, 19.827], [2.691, 8.242, 7.754], [8.355, 8.876, 6.819], [4.831, 10.38, 6.148], [0.05, 10.174, 6.038], [6.745, 7.704, 18.745], [6.27, 8.581, 8.387], [0.687, 0.964, 6.776], [5.494, 8.95, 10.86], [1.124, 2.485, 10.098], [10.127, 7.461, 5.635], [0.644, 6.669, 11.066], [0.096, 8.623, 8.051], [5.405, 4.219, 6.414], [5.893, 4.686, 9.942], [1.073, 3.748, 7.604], [0.381, 2.865, 8.758], [3.674, 9.359, 5.57], [8.953, 4.711, 10.342], [3.021, 3.514, 5.741], [8.123, 8.877, 10.461], [0.8, 4.905, 5.28], [6.937, 1.403, 18.359], [1.605, 5.766, 11.934], [4.888, 10.135, 14.922], [0.868, 6.426, 5.848], [9.141, 4.101, 11.901], [1.425, 3.586, 6.029], [3.498, 0.993, 8.371], [4.831, 1.484, 5.674], [4.603, 10.494, 7.74], [5.4, 1.326, 11.495], [6.742, 6.724, 6.657], [9.913, 8.779, 6.589], [4.023, 2.496, 7.973], [3.331, 0.869, 9.926], [5.646, 9.964, 13.447], [6.703, 0.427, 9.467], [9.97, 5.936, 10.217], [6.857, 8.356, 6.901], [4.93, 5.132, 11.152], [1.933, 3.884, 14.354], [9.462, 3.582, 9.314], [7.441, 5.222, 10.174], [1.055, 6.288, 7.467], [8.469, 4.114, 13.383], [0.775, 2.826, 14.623], [1.317, 7.613, 8.357], [9.059, 8.858, 11.834], [0.813, 2.128, 5.626], [10.346, 7.807, 11.903], [2.126, 0.716, 7.518], [3.32, 9.719, 14.754], [7.303, 4.487, 16.405], [6.137, 9.443, 5.905], [6.105, 3.082, 9.726], [1.572, 7.395, 9.922], [4.739, 9.289, 12.28], [3.16, 2.498, 12.155], [7.149, 3.302, 13.756], [5.452, 5.758, 7.027], [6.615, 1.715, 10.483], [3.242, 7.932, 6.236], [4.287, 6.706, 6.421], [4.269, 7.816, 12.787], [4.372, 2.923, 6.43], [5.309, 5.519, 8.634], [3.787, 1.263, 11.424], [8.118, 8.499, 13.078], [5.359, 8.636, 15.557], [9.093, 5.207, 15.856], [2.083, 3.464, 21.664], [3.834, 4.878, 22.15], [5.428, 3.568, 19.471], [9.071, 3.109, 19.506], [3.833, 10.125, 22.163], [5.588, 5.99, 21.869], [7.324, 5.932, 18.148], [9.082, 3.46, 21.668], [0.333, 4.875, 22.15], [3.509, 6.144, 18.373], [5.981, 10.608, 18.191], [2.083, 0.738, 21.867], [0.252, 5.774, 18.51], [3.832, 8.751, 23.635], [2.078, 3.253, 19.576], [7.33, 3.502, 23.622], [3.657, 7.493, 14.848], [7.333, 4.661, 19.848], [9.084, 2.209, 23.251], [2.083, 8.712, 21.68], [3.83, 3.506, 23.62], [0.334, 10.123, 22.163], [0.34, 9.844, 15.51], [4.006, 7.773, 19.345], [9.261, 4.425, 17.904], [1.025, 8.256, 16.493], [8.02, 6.836, 16.362], [7.335, 4.876, 22.153], [0.333, 6.31, 23.68], [5.323, 5.236, 18.127], [3.834, 1.067, 23.68], [5.581, 3.465, 21.666], [5.581, 8.713, 21.68], [0.235, 4.525, 20.106], [1.692, 7.782, 14.587], [0.334, 1.066, 23.681], [0.336, 3.504, 23.62], [6.006, 2.586, 17.656], [2.084, 7.457, 23.259], [3.843, 10.128, 20.085], [7.339, 6.309, 23.683], [9.083, 0.732, 21.872], [5.586, 0.738, 21.869], [4.661, 5.711, 14.534], [9.811, 8.977, 17.696], [8.323, 5.64, 13.955], [0.395, 2.176, 19.191], [9.085, 5.988, 21.865], [9.082, 8.709, 21.678], [3.834, 6.311, 23.679], [5.608, 9.116, 19.542], [7.332, 10.123, 22.165], [5.584, 2.214, 23.25], [1.532, 7.23, 18.915], [2.225, 9.032, 19.54], [7.467, 9.838, 20.104], [3.768, 2.384, 19.079], [2.084, 2.214, 23.249], [0.303, 9.716, 20.047], [2.082, 5.99, 21.864], [2.018, 4.688, 18.166], [3.031, 7.146, 16.724], [9.04, 8.706, 19.471], [7.334, 1.064, 23.685], [9.085, 7.456, 23.259], [0.334, 8.751, 23.635], [5.585, 7.459, 23.26], [0.636, 1.623, 13.526], [7.329, 8.75, 23.636], [9.1, 6.744, 19.182], [9.72, 3.671, 14.437], [10.102, 1.826, 11.533], [9.977, 10.197, 11.998], [3.413, 10.272, 12.118], [1.262, 9.841, 13.589], [0.109, 0.657, 17.376], [5.734, 3.432, 15.415], [8.523, 1.505, 17.979], [0.684, 2.302, 16.131], [3.207, 4.591, 12.691], [8.0, 1.838, 11.216], [6.982, 7.448, 14.476], [5.137, 1.083, 15.567], [1.95, 9.714, 17.708], [0.141, 6.334, 16.56], [4.46, 1.194, 17.52], [3.758, 4.758, 20.081], [4.532, 6.984, 10.924]]}, "run_times": ["melt and quench of 2 cells with the learned potential PET-MAD, 64 runs (162 atoms): 2,185 to 7,418 s each on 4 vCPUs (AMD EPYC, Intel Xeon).", "r²SCAN relaxation in VASP, 126 runs (162 atoms): 1,263 to 5,955 s each on 16 vCPUs (AMD EPYC, Intel Xeon).", "HSE06 single point in VASP, 4 runs (162 atoms): 1,555 to 2,656 s each on 16 vCPUs (AMD EPYC)."]}